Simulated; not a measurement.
{"formula": "V5Cr4Ga", "space_group": "P4/mmm", "property": "magnetic moments under pressure", "method": {"name": "r²SCAN, from cells of slightly less and more volume with the shape and atoms relaxed, at 0 K", "program": "dft", "known_error": "In our tests of r²SCAN on three strongly magnetic metals, the net moment's fall with pressure was within 12% of the measured one in two of them, but three times too small in YFe₂, and in 29 crystals whose d ln m/d ln V was 1 or more, another meta-GGA found no magnetic order in half, and typically differed by a factor of two in the rest."}, "notes": ["r²SCAN can give V, Cr or Mn moments that are too large, or that the real metal lacks, and may then make it far too soft. In one test, on ten metals in which a third or more of the atoms were of those elements and had at least 1 μB, three bulk moduli were 24 to 43% below the measured ones, and the rest within 18%.", "The remaining notes are on the crystal's structure and ground state.", "r²SCAN puts the magnetic metals Cr, Fe and Co too low in energy beside many of their compounds, so one that has been made can seem unstable, most of all where that element is among its competing phases.", "r²SCAN can give a metal moments that are too large, or that the real one lacks, and can choose the wrong order."], "values": {"log_moment_slope_with_log_volume": 4.56, "hydrostatic_bulk_modulus_GPa": 123}, "structure": {"cell": {"a": 2.996, "c": 14.537}, "sites": [["V", "1a", 0, 0, 0], ["V", "2g", 0, 0, 0.1986], ["V", "2g", 0, 0, 0.3918], ["Cr", "2h", 0.5, 0.5, 0.1003], ["Cr", "2h", 0.5, 0.5, 0.3015], ["Ga", "1d", 0.5, 0.5, 0.5]], "relaxed_in": "r²SCAN", "starting_structure": "a calculated one from the Alexandria database"}, "ground_state": {"method": "r²SCAN", "program": "dft", "energy_above_hull_meV_per_atom": 70, "magnetic_order": "antiferromagnetic"}, "notes_on_the_results": {"notes": ["With 2% less and more volume (steps of 0.02 in ln V), and the shape and atoms relaxed, in the same magnetic order, the pressure changes by +2.55 and −2.38 GPa, which is a bulk modulus of 123 GPa. Each 1% of volume changes a by 0.36% and c by 0.29%.", "The integral of the spin density's size, which is 1.35 μB per atom, changes by −9.66% when squeezed and by +8.59% when stretched, so d ln m/d ln V is 4.56."]}, "run_times": {"this_property": ["r²SCAN relaxation in a fixed cell, 5 runs (20 atoms, 338 k-points, spin-polarised): from 66 s (2 steps) to 2.5 min (3 steps) on 16 vCPUs (AMD EPYC), summing to 9.5 min."]}}